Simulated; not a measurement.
{"formula": "V3W3B4", "space_group": "Amm2", "property": "electric field gradients and quadrupole couplings", "method": {"name": "r²SCAN", "program": "dft", "known_error": "In our tests on 74 crystals, 83 quadrupole couplings of various elements lay typically 10% from the measured ones, and within 25% four times in five, though small ones can be far off."}, "notes": ["The gradients are for atoms at rest. Vzz is the tensor's principal value of largest size. A coupling is the size of eQVzz/h, for the isotope's tabulated quadrupole moment Q (Stone, IAEA, INDC(NDS)-0833, 2021). A site's number counts its element's sites in the structure's order.", "Spin–orbit coupling is left out, which can move the gradients at and beside W. In our tests it moved some heavy elements' by next to nothing, and Bi's in Bi₂Se₃ by over half.", "We haven't compared a gradient at W1 and W2 with measurement, so the known error doesn't cover it."], "caution": "Some of these results are doubtful; see the notes after them.", "values": {"sites": {"V1": {"Vzz_1e21_V_per_m2": -1.6, "asymmetry": 0.96, "isotope": "51V", "quadrupole_coupling_size_MHz": 2.01, "highest_NQR_line_MHz": 0.388}, "V2": {"Vzz_1e21_V_per_m2": 0.95, "asymmetry": 0.93, "isotope": "51V", "quadrupole_coupling_size_MHz": 1.19, "highest_NQR_line_MHz": 0.231}, "W1": {"Vzz_1e21_V_per_m2": -7.43, "asymmetry": 0.35}, "W2": {"Vzz_1e21_V_per_m2": -5.43, "asymmetry": 0.8}, "B1": {"Vzz_1e21_V_per_m2": -0.31, "asymmetry": 0.93, "Vzz_axis": "along b", "isotope": "11B", "quadrupole_coupling_size_MHz": 0.3, "highest_NQR_line_MHz": 0.17}, "B2": {"Vzz_1e21_V_per_m2": 0.22, "asymmetry": 0.21, "Vzz_axis": "along c (towards a neighbouring B)", "isotope": "11B", "quadrupole_coupling_size_MHz": 0.219, "highest_NQR_line_MHz": 0.11}, "B3": {"Vzz_1e21_V_per_m2": 0.1, "asymmetry": 0.93, "Vzz_axis": "at 27° to its shortest bond (to B)", "isotope": "11B", "quadrupole_coupling_size_MHz": 0.099, "highest_NQR_line_MHz": 0.056}}}, "structure": {"cell": {"a": 3.106, "b": 8.228, "c": 8.271}, "sites": [["V", "2a", 0, 0, 0], ["V", "4e", 0.5, 0.247, 0.0721], ["W", "2a", 0, 0, 0.6457], ["W", "4d", 0, 0.1789, 0.3222], ["B", "2b", 0.5, 0, 0.2052], ["B", "2b", 0.5, 0, 0.4364], ["B", "4e", 0.5, 0.1108, 0.8265]], "relaxed_in": "r²SCAN", "starting_structure": "a calculated one from the Alexandria database"}, "ground_state": {"method": "r²SCAN", "program": "dft", "energy_above_hull_meV_per_atom": 6, "magnetic_order": "none"}, "notes_on_the_results": {"notes": ["By Löwdin's projections, B1's p orbital along the axis of Vzz holds 0.98 electrons, and the two across it 0.90 each on average; B2's p orbital along the axis of Vzz holds 0.87 electrons, and the two across it 0.95 each on average; B3's p orbital along the axis of Vzz holds 0.90 electrons, and the two across it 0.94 each on average. These counts move charge from anions to cations, so they compare only between sites with like neighbours, and to about 0.03 electron. In our tests an imbalance of under 0.2 electron followed the gradient poorly.", "At V1, V2, W1 and W2, a coarser mesh of k-points may change the gradient by up to a quarter, or by 0.04 × 10²¹ V/m² where it is small.", "Where the asymmetry is near 1, Vzz's sign and axis say little."]}, "run_times": {"this_property": ["r²SCAN single point with electric field gradients, 2 runs (10 atoms): 21 s (1,782 k-points) and 35 s (3,528 k-points) on 16 vCPUs (AMD EPYC).", "r²SCAN single point (10 atoms, 800 k-points): 43 s on 4 vCPUs (AMD EPYC).", "Together these used 18 vCPU-minutes."]}}